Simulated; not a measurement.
{"formula": "Mg2Pd2Au3", "space_group": "C2/m", "property": "relaxed structure and formation energy", "method": {"name": "r²SCAN", "program": "dft", "known_error": "On alloys and other crystals with few anions or none in our tests, it missed measured formation enthalpies by 0.05 eV per atom and volumes by 1.5% on average. Its competing phases and elements may have used any of our builds. Put on one zero, their energies agreed within 0.13 meV per atom in nine of ten, but about one magnetic run in fifty ended in another state."}, "notes": ["A learned potential took the relaxation's first steps, and DFT finished it. No distortion of lower symmetry was looked for, except any that an order of spins or orbitals brings, so the crystal may be unstable against one.", "The values with spin–orbit coupling rest on a further run, with no atom moved. All the others leave it out.", "The hull is built from a list of measured and predicted phases of these elements, in the same method. Most of those were relaxed by a learned potential and then loosely by DFT, which in a few left the potential's cell as it was.", "In our tests the cohesive energies of 22 transition metals missed by 0.4 eV per atom on average, and a compound carries its elements' errors in proportion.", "The states at the Fermi level are averaged over about 0.1 eV.", "A label such as Au1 counts that element's sites, in the structure's order.", "The formation energy is relative to hcp Mg, fcc Pd (ferromagnetic in r²SCAN, unlike the real metal; the moments lower that metal by about 10 meV per Pd atom) and fcc Au.", "Our list of phases has no other structure of this formula, so none was compared."], "structure": {"cell": {"a": 8.955, "b": 4.015, "c": 6.513, "beta": 98.94}, "sites": [["Mg", "4i", 0.4197, 0, 0.2673], ["Pd", "4i", 0.2843, 0, 0.8551], ["Au", "2a", 0, 0, 0], ["Au", "4i", 0.1389, 0, 0.4249]], "relaxed_in": "r²SCAN", "before_relaxation": {"source": "a calculated one from the Alexandria database", "space_group": "C2/m", "cell": {"a": 9.03, "b": 4.078, "c": 6.55, "beta": 98.8}, "sites": [["Mg", "4i", 0.4196, 0, 0.2662], ["Pd", "4i", 0.2845, 0, 0.8543], ["Au", "2a", 0, 0, 0], ["Au", "4i", 0.1393, 0, 0.4255]]}}, "values": {"formation_energy_eV_per_atom": -0.507, "energy_above_hull_meV_per_atom": 55, "cohesive_energy_eV_per_atom": 3.63, "band_gap_eV": 0.0, "states_at_fermi_level_per_eV_per_atom": 0.3, "unenhanced_sommerfeld_coefficient_mJ_per_K2_per_mol_of_atoms": 0.71, "density_g_per_cm3": 12.24, "volume_Å3_per_atom": 16.52, "magnetic_order": "none", "formation_energy_with_spin_orbit_eV_per_atom": -0.513, "band_gap_with_spin_orbit_eV": 0.0, "states_at_fermi_level_with_spin_orbit_per_eV_per_atom": 0.31, "dimensions_of_bonding": 3, "is_polar": false, "nearest_neighbours_Å": {"Mg–Pd": 2.75, "Au–Au": 2.81, "Mg–Au": 2.82}, "neighbours": {"Mg": "4 Pd (2 at 2.75, 1 at 2.77 and 1 at 2.88 Å), 7 Au at 2.82 to 2.94 Å and 1 Mg at 3.15 Å [cuboctahedron]", "Pd": "4 Mg (2 at 2.75, 1 at 2.77 and 1 at 2.88 Å), 6 Au at 2.84 to 2.90 Å and 2 Pd at 2.89 Å [cuboctahedron]", "Au1": "4 Mg at 2.82 Å, 6 Pd (4 at 2.84 and 2 at 2.85 Å) and 2 Au at 2.85 Å [cuboctahedron]", "Au2": "4 Au (1 at 2.81, 1 at 2.85 and 2 at 2.89 Å), 5 Mg (1 at 2.86, 2 at 2.88 and 2 at 2.94 Å) and 3 Pd (2 at 2.87 and 1 at 2.90 Å) [cuboctahedron]"}, "lowest_mixture_of_other_formulas": [{"formula": "MgPdAu2", "space_group": "P4/mmm", "share_of_atoms": 0.857, "formation_energy_eV_per_atom": -0.536, "structure_is_from": "Alexandria"}, {"formula": "MgPd", "space_group": "Pm-3m", "share_of_atoms": 0.143, "formation_energy_eV_per_atom": -0.717, "structure_is_from": "the Materials Project"}], "energy_above_that_mixture_meV_per_atom": 55}, "notes_on_the_results": {"notes": ["No lower state came from starting with parallel spins."]}, "run_times": {"relaxation_and_ground_state": ["The learned potential PET-MAD, first guess at the structure, which DFT may not use (7 atoms): 10 s on 4 vCPUs (AMD EPYC).", "r²SCAN single point, 4 runs (7 atoms): from 7 s (100 k-points, spin-polarised) to 19 s (288 k-points, spin-polarised, light settings) on 4 vCPUs (AMD EPYC), summing to 54 s.", "r²SCAN single point (7 atoms, 784 k-points): 10 s on 16 vCPUs (AMD EPYC).", "r²SCAN relaxation, 2 runs (7 atoms): 10 s (360 k-points, 5 steps) and 15 s (784 k-points, 4 steps) on 16 vCPUs (AMD EPYC).", "r²SCAN single point with band energies (7 atoms, 400 k-points, bands at 533 k-points): 11 s on 16 vCPUs (AMD EPYC).", "r²SCAN single point with density of states (7 atoms, 192 k-points, 1,536-point k-mesh for the density of states): 9 s on 16 vCPUs (AMD EPYC).", "r²SCAN+SOC single point with density of states (7 atoms, 192 k-points, 1,536-point k-mesh for the density of states): 33 s on 16 vCPUs (AMD EPYC).", "Together these used 28 vCPU-minutes."]}}